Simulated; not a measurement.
{"step": "TiCpCl3* → TiCpCl2* + Cl*", "abbreviations": {"Cp": "cyclopentadienyl, C5H5"}, "face": "γ-TiAl(110)", "about": "Part of a network of reactions for the thermal atomic layer deposition of TiAl on itself. The slab was cut from the crystal at rev-vdW-DF2's lattice (a = 2.808, c = 4.064 Å), and is 8.4 Å thick, with its lowest 57% of atoms held and Al outermost. Its indices are those of the usual four-atom cell, whose a is √2 times that one. In rev-vdW-DF2 it had the lowest surface energy, by only 1 to 3%, of 8 endings of 5 low-index faces that aren't polar, each in its smallest cell, at chemical potentials midway between those of the film's equilibria with its two neighbouring solids. In rev-vdW-DF2's tests of this slab with Cl, CO and an adatom, a finer k-mesh than the energies' moved an energy of adsorption by up to 0.02 eV (1.3%), a wider cell (where the site was the same) by 0.02 eV (1.4%), and more held layers by 0.09 eV (6.0%), where the percentages are of those energies' mean size. The film is taken to be this form of the crystal, though it may grow in another, or be amorphous. The clean slab has no moment in rev-vdW-DF2, but r²SCAN+rVV10 has a magnetic state that is 5 meV an atom lower, which isn't used.", "method": "Plane-wave PAW DFT in our DFT code. rev-vdW-DF2 made the structures and vibrations, from starts that learned potentials proposed, and r²SCAN+rVV10, optB88-vdW and RPBE are single points on those structures. optB88-vdW is close kin to rev-vdW-DF2, so their agreement shows little, and RPBE has no dispersion, so it binds large fragments too weakly. A star marks what is adsorbed. Each fragment is alone in its cell on a clean face, where a film that grows is crowded and rough. Energies are electronic, with no zero-point energy unless they say so. The slab is Al48Ti36, with its lowest 48 atoms held, in a cell of 1.37 nm² by 27.5 Å, with a dipole correction. Its k-mesh is 2×2 shifted for structures and 3×3 for energies, which are extrapolated from a Gaussian smearing of 0.2 eV. Each energy had a search for lower electronic states. rev-vdW-DF2's also tested for a magnet, and the other methods have spin only where it found one. Wavenumbers are with the slab held still, so by the reduced mass the stretch of a bond to one of its atoms is too low, by up to about half where that atom is much the lighter. Reactants and products are each at their lowest found, and apart, from runs that aren't among those timed here. For a metal complex that any cycle doses, a whole silane, H2, O2, O3 and N2O, that is only among the forms in which it lands from the gas. Free molecules and solids were relaxed in rev-vdW-DF2 too, in cells and meshes of their own, and each method has one cutoff for them and the slab. Atoms count as bonded within 1.22 times the sum of their covalent radii plus 0.1 Å, and hollows of different stacking aren't told apart.", "search": "The learned potential PET-MAD began 18 scans and 40 guesses with the bonds half made, and refined the lowest, which it also tried at 24 other places. Another learned potential climbed from 32 copies of the lowest tops. DFT tried 4 of the lowest paths, and a lower one may exist. Moves between sites and conformers are taken to be faster than the step. One calculator jumped between all these structures, which is the likely cause of any warning on its trajectory's energy.", "known_errors": ["Against 15 barriers of small molecules on Ru, Rh, Ir and NiAl, derived from measurements (three are those of functionals that match molecular beams, one of them RPBE), the mean absolute error was 0.41 eV (46% of the mean size) in rev-vdW-DF2, 0.50 (55%) in r²SCAN+rVV10, 0.35 (39%) in optB88-vdW and 0.16 (18%) in RPBE. On average rev-vdW-DF2 put the 7 from the gas 0.56 eV (77%) too low, the 5 splittings on the surface 0.29 eV (31%) too low and the 3 recombinations 0.28 eV (22%) too high. In rev-vdW-DF2, 29 differences between them of over 0.2 eV (0.87 on average) were 58% off, and 86% had the right sign. So rev-vdW-DF2 missed our pass mark (0.2 eV and 25%, with differences under 50% off and 85% right in sign). RPBE met it. Trends between faces are barely tested. No measured case had a halogen, a precursor or a large ligand, or was on Mo or a silicide.", "In all 26 whole reactions that were checked against tabulated enthalpies (of metal halides, carbonyls and RuO₄), all four methods put the way from the gaseous precursor to the film too far uphill, by a mean 1.6 to 1.9 eV a molecule (47% to 57% of the mean size). Their spread doesn't show this error, and how it's shared among the steps is unknown.", "A random 162 steps were searched again on PET-MAD alone, about three times as hard and from another seed. In rev-vdW-DF2 its top was over 0.1 eV lower (about 14% of a typical barrier) in 24, and that much higher in 11. Only 10 of the lower ones were converged saddles that lead to the products, and those were at most 0.5 eV lower.", "As a test of the program alone, VASP made r²SCAN+rVV10 single points on the same structures for 1099 steps of smaller fragments without spin. Its barriers differed from our DFT code's by a mean 0.004 eV (0.6% of their mean size), and by at most 0.03."], "outcome": "On the lowest proposed path DFT couldn't converge this step's saddle, so the barrier is only an estimate, which may be too high or too low. The top is no stationary point: DFT relaxed it with its reacting coordinates held where PET-MAD's path was highest, and with springs on any other bond within the adsorbate that was about to part. ", "reaction_energy_eV": {"rev-vdW-DF2": -0.86, "r²SCAN+rVV10": -0.91, "optB88-vdW": -0.74, "RPBE": -0.37, "range": "0.54 eV, 75% of their mean size (0.17 eV without RPBE)", "signs": "agree"}, "in_rev-vdW-DF2": {"apart": {"TiCpCl3*": "Cl to 1 Al (×2)", "TiCpCl2*": "Ti to 4 Al and 1 Ti; Cl to 1 Al (×2)", "Cl*": "Cl to 2 Al"}, "at_the_top": {"bonds_to_the_slab_Å": {"Cl12–Al(s)": [2.29], "Cl13–Al(s)": [2.3], "Cl14–Al(s)": [2.4]}, "own_bonds_Å": {"Ti1–C2": 2.33, "Ti1–C4": 2.35, "C2–C4": 1.42, "Ti1–C6": 2.39, "C4–C6": 1.42, "Ti1–C8": 2.39, "C6–C8": 1.41, "Ti1–C10": 2.36, "C2–C10": 1.43, "C8–C10": 1.42, "Ti1–Cl12": 2.52, "Ti1–Cl13": 2.49, "Ti1–Cl14": 2.47}, "bader_charge_e": -1.24, "bader_charges_e": {"Ti1": 1.55, "C2": -0.15, "C4": -0.15, "C6": -0.12, "C8": -0.13, "C10": -0.13, "Cl12": -0.82, "Cl13": -0.81, "Cl14": -0.79}, "work_function_eV": {"clean": 4.29, "with_it": 4.05}, "moment_of_the_cell_μB": 1.1, "largest_move_of_a_slab_atom_Å": 0.26, "wavenumbers_cm-1": "23 35 40 45 52 76 118 128 137 154 181 209 230 257 265 282 316 348 589 592 785 808 810 824 829 890 908 1003 1015 1055 1058 1127 1253 1358 1366 1423 1435 3127 3136 3141 3154 3167", "structure_Å": "Ti1 0.00 0.00 2.90; C2 -0.65 -1.74 4.32; H3 -0.70 -2.75 3.91; C4 -1.71 -0.79 4.31; H5 -2.70 -0.93 3.90; C6 -1.22 0.40 4.92; H7 -1.77 1.32 5.06; C8 0.13 0.19 5.29; H9 0.79 0.93 5.74; C10 0.48 -1.13 4.92; H11 1.46 -1.59 5.06; Cl12 -1.66 1.82 2.39; Cl13 1.84 -1.59 2.35; Cl14 1.75 1.72 2.62; Al(s) -1.94 1.59 0.13; Al(s) 2.05 -1.24 0.09; Al(s) 1.94 1.60 0.23"}}, "notes": ["TiCpCl3* is taken as it lands from the gas, with no full bond from its Ti to the slab. A form with one may be much lower, and may be the one in which it lands on another face."], "doubts": ["Some of these results are doubtful; see the notes after them."], "notes_on_the_results": {"doubts": ["TiCpCl3* has a moment, but r²SCAN+rVV10 would make the whole slab a magnet. So that method ran without spin, and its energy includes rev-vdW-DF2's change with spin, of -0.10 eV.", "TiCpCl3* has a moment in RPBE that differs from rev-vdW-DF2's by over 2 μB, so that energy may include the slab's own magnetism.", "TiCpCl2* has a moment, but r²SCAN+rVV10 would make the whole slab a magnet. So that method ran without spin, and its energy includes rev-vdW-DF2's change with spin, of -0.02 eV.", "TiCpCl2* has a moment in RPBE that differs from rev-vdW-DF2's by over 2 μB, so that energy may include the slab's own magnetism.", "The top has a moment, but r²SCAN+rVV10 would make the whole slab a magnet. So that method ran without spin, and its energy includes rev-vdW-DF2's change with spin, of -0.16 eV.", "The top has a moment in RPBE that differs from rev-vdW-DF2's by over 2 μB, so that energy may include the slab's own magnetism."]}, "run_times": ["a search for a fragment's poses with the learned potential PET-MAD (98 atoms): 738 s on 16 vCPUs (AMD EPYC).", "a search for a step's saddles with the learned potential PET-MAD (98 atoms): 2,487 s on 16 vCPUs (AMD EPYC).", "rev-vdW-DF2 search for a saddle and its ends in our DFT code, with the learned potential PET-MAD choosing the steps, 2 runs (98 atoms): 1,185 to 4,188 s each on 16 vCPUs (AMD EPYC).", "rev-vdW-DF2 relaxation of a slab in our DFT code (84 atoms): 24 s on 16 vCPUs (AMD EPYC).", "rev-vdW-DF2 single point on a slab in our DFT code, with a search for lower electronic states, 4 runs (84 to 98 atoms): 22 to 365 s each on 16 vCPUs (AMD EPYC, Intel Xeon).", "r²SCAN+rVV10 single point on a slab in our DFT code, with a search for lower electronic states, 2 runs (84 to 98 atoms): 122 to 582 s each on 16 vCPUs (AMD EPYC, Intel Xeon).", "optB88-vdW single point on a slab in our DFT code, with a search for lower electronic states, 2 runs (84 to 98 atoms): 37 to 625 s each on 16 vCPUs (AMD EPYC, Intel Xeon).", "RPBE single point on a slab in our DFT code, with a search for lower electronic states, 2 runs (84 to 98 atoms): 27 to 2,071 s each on 16 vCPUs (AMD EPYC, Intel Xeon).", "searches for saddles and their ends with a learned potential, and not DFT (98 atoms): 15 s on one shared H100.", "rev-vdW-DF2 force constants of an adsorbate by finite differences in our DFT code, 3 runs (98 atoms): 674 to 1,331 s each on 16 vCPUs (AMD EPYC, Intel Xeon)."]}